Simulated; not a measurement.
{"material": "amorphous Ge₄₇S₃₂Se₂₁", "nominal_atomic_percent": {"Ge": 47.0, "S": 32.0, "Se": 21.0}, "how_its_cells_were_made": "A learned potential (a NEP) cooled 6 melts of about 100 atoms (starting temperature 1200 K) at 0.7 K/ps, under 0.3 GPa, and another, PET-MAD, annealed them. VASP, in r²SCAN+rVV10 without spin, then relaxed each glass's atoms and volume at 0 K. The melts were cooled under a load, which was chosen to bring six trial glasses near their measured densities. So fast a quench leaves more disorder than a real glass has, and the composition may really crystallise or unmix.", "cell": "Number 1 of 6. One cell's values scatter about the glass's.", "atoms_in_the_cell": {"Ge": 47, "S": 32, "Se": 21}, "structure": {"method": "A learned potential's quench, last relaxed in r²SCAN+rVV10 by our DFT code.", "cubic_cell_side_angstrom": 13.568, "positions_angstrom": {"Ge": [[4.83, 11.06, 10.29], [10.06, 13.16, 8.52], [10.86, 4.8, 11.02], [10.83, 10.19, 2.72], [7.88, 7.18, 1.3], [11.46, 1.08, 4.82], [12.0, 1.75, 1.52], [0.71, 8.53, 8.51], [1.03, 13.4, 8.96], [10.22, 0.5, 0.18], [1.5, 10.32, 11.86], [0.37, 3.56, 4.65], [2.17, 2.03, 11.17], [10.9, 6.91, 4.34], [5.23, 9.8, 4.33], [12.06, 3.71, 3.07], [11.73, 12.05, 11.22], [10.52, 6.2, 6.69], [0.44, 6.58, 12.45], [7.99, 0.12, 5.73], [1.82, 11.01, 4.37], [4.85, 2.69, 0.65], [13.53, 2.85, 13.47], [12.28, 5.16, 9.02], [12.22, 4.99, 13.2], [10.02, 6.07, 0.24], [9.52, 12.51, 2.14], [4.73, 7.06, 7.15], [7.89, 10.07, 7.48], [11.07, 12.15, 5.57], [8.31, 10.99, 10.76], [5.89, 3.53, 7.43], [13.27, 6.9, 3.54], [4.57, 12.05, 7.97], [8.21, 6.01, 7.84], [3.26, 6.96, 3.53], [1.22, 4.99, 9.49], [0.41, 8.7, 1.92], [5.06, 12.91, 12.01], [5.7, 0.53, 7.03], [7.08, 10.81, 0.44], [6.72, 5.77, 4.48], [2.44, 2.3, 0.11], [7.59, 4.21, 12.24], [4.55, 5.98, 0.37], [4.21, 12.91, 1.75], [1.38, 0.65, 4.22]], "S": [[1.96, 2.74, 3.31], [5.67, 10.46, 6.74], [3.15, 8.91, 4.99], [6.43, 1.79, 8.73], [8.99, 3.9, 0.34], [5.3, 5.25, 8.64], [7.42, 11.66, 2.43], [4.47, 5.63, 5.2], [10.37, 10.25, 10.81], [8.78, 11.54, 5.52], [5.77, 0.9, 1.68], [13.39, 5.26, 1.99], [3.15, 9.59, 10.32], [7.66, 12.38, 12.42], [2.8, 13.51, 10.54], [2.06, 5.32, 11.57], [0.04, 11.44, 10.14], [1.59, 10.55, 2.09], [11.94, 9.05, 1.06], [5.45, 4.38, 1.89], [11.48, 11.66, 7.72], [8.4, 9.15, 13.56], [2.07, 6.68, 8.32], [12.84, 0.18, 2.96], [13.46, 2.03, 11.37], [7.98, 12.31, 8.93], [10.05, 6.8, 11.61], [1.71, 7.67, 0.39], [11.6, 4.21, 7.1], [10.81, 0.36, 10.43], [0.35, 1.82, 6.06], [7.71, 4.22, 6.26]], "Se": [[13.49, 8.46, 11.02], [5.13, 7.83, 2.03], [6.65, 9.39, 10.24], [8.86, 3.66, 10.26], [12.27, 10.26, 4.67], [10.01, 4.81, 3.5], [6.68, 6.4, 12.52], [9.0, 0.88, 3.62], [9.59, 1.39, 7.13], [2.15, 13.55, 0.77], [11.79, 7.46, 8.39], [2.32, 12.04, 7.27], [5.76, 2.69, 12.01], [4.16, 12.23, 4.03], [2.45, 3.01, 9.0], [4.65, 11.0, 0.22], [4.6, 2.28, 5.85], [0.8, 5.84, 5.41], [9.27, 8.52, 3.56], [7.17, 7.66, 6.17], [12.15, 12.49, 13.45]]}}, "density": {"method": "The volume that VASP's r²SCAN+rVV10 gave after the learned potential's quench.", "known_error": "It was about 4% under the measured density in 32 chalcogenide glasses and films.", "g_per_cm3": 4.05}, "thermal_conductivity": {"method": "Calculated by the harmonic theory of Allen and Feldman, in r²SCAN+rVV10 without spin, by our plane-wave PAW DFT code. That relaxed the cell's atoms again at its volume, to 0.003 eV/Å, and found its force constants by perturbation theory, at 300 eV and Γ. They were interpolated to 4×4×4 wavevectors, with the long-ranged forces of the Born charges. A mode's diffusivity sums its couplings to the others by the heat flux, and we gave that sum's delta function a Gaussian's standard deviation of 0.5 meV, which is four spacings of the lower half of the modes. The modes have Bose–Einstein statistics, and the structure is frozen at every temperature. Anharmonicity, the long free paths of sound waves, any electrons' heat and a film's interfaces are left out.", "known_error": "It usually reads low, and it failed its check on changes. For about 35 chalcogenide glasses and films at room temperature, it gave a median of about 0.75 of the measured value, and 0.6 to 1.15 for eight in ten. Most bulk selenides read about 0.7, as did Ge₂Sb₂Te₅, the best-measured film, while one laboratory's films and two Te-rich glasses mostly read high. It followed the changes among bulk Ge–Ga–Se glasses, but among like tellurides it did worse than assuming none. Other temperatures are unchecked, and many such glasses soften or crystallise below 600 K.", "at_300_k_w_per_m_k": 0.223, "along_x_y_and_z_at_300_k_w_per_m_k": [0.226, 0.226, 0.217], "by_temperature_w_per_m_k": {"100 K": 0.189, "150 K": 0.208, "200 K": 0.216, "250 K": 0.221, "300 K": 0.223, "400 K": 0.226, "500 K": 0.227, "600 K": 0.228}}, "dielectric_response": {"method": "Perturbation theory in r²SCAN+rVV10 by our DFT code, on one shifted k-point, with the ions' part from the harmonic modes at Γ. One soft mode can dominate that part in a cell.", "known_error": "These weren't checked against measurements, and defect levels in a quenched cell's gap can inflate them. In 99 chalcogenide cells the electronic constant was a median 6% above that of a method in VASP, and the static one 9%. In this cell, the program warned that the k-points may be too few for this response.", "electronic_dielectric_constant": 9.39, "static_dielectric_constant": 18.0, "mean_born_charges_e": {"Ge": 2.16, "S": -1.97, "Se": -1.83}}, "run_times": ["r²SCAN+rVV10 relaxation, perturbation theory with a field and Allen–Feldman sums in our DFT code (100 atoms): 646 s on 16 vCPUs (AMD EPYC)."]}